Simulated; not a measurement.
{"formula": "Rh2NbGa", "space_group": "I4/mmm", "property": "plasma frequency and Fermi velocity", "method": {"name": "r²SCAN", "program": "The DFT code and BoltzTraP2 26.3.1", "known_error": "In our tests on 28 metals, its plasma frequencies missed the measured ones by 13% in the median and were mostly too high, most of all in the magnets Fe and FeSn, at 1.7 and 2.6 times the measured."}, "notes": ["BoltzTraP2 interpolated the bands from 301 irreducible k-points. The sums over the Fermi surface are at 300 K, without spin–orbit coupling. The plasma frequency is Drude's, unscreened. All electrons are taken to have one mean free path λ, which isn't calculated. Correlations that make electrons heavier are left out."], "structure": {"cell": {"a": 4.003, "c": 7.343}, "sites": [["Rh", "4d", 0, 0.5, 0.25], ["Nb", "2a", 0, 0, 0], ["Ga", "2b", 0, 0, 0.5]], "relaxed_in": "r²SCAN", "starting_structure": "a calculated one from the Alexandria database"}, "values": {"plasma_frequency_eV": 3.23, "rms_fermi_velocity_1e5_m_per_s": 4.1, "resistivity_times_mean_free_path_1e-16_ohm_m2": 22.6, "lowest_plasma_frequency_eV": 2.24, "highest_plasma_frequency_eV": 4.6, "resistivity_times_mean_free_path_along_best_axis_1e-16_ohm_m2": 13.1, "resistivity_times_mean_free_path_along_worst_axis_1e-16_ohm_m2": 35.5}, "ground_state": {"method": "r²SCAN", "program": "dft", "energy_above_hull_meV_per_atom": 0, "magnetic_order": "none"}, "notes_on_the_results": {"notes": ["The plasma frequency is 2.24 eV in the ab plane and 4.60 along c, with a root mean square of 3.23. On their own k-mesh, these sums have 0.35 states per eV and atom at the Fermi level.", "The resistivity times λ is 35.5 × 10⁻¹⁶ Ω m² in the ab plane and 13.1 along c, with a harmonic mean of 22.6."]}, "run_times": {"this_property": ["r²SCAN single point with band energies, 3 runs (4 atoms, 800 k-points): from 7 s (bands at 320 k-points) to 11 s (bands at 301 k-points) on 4 vCPUs (AMD EPYC), summing to 28 s.", "BoltzTraP2, band interpolation and Boltzmann transport, 2 runs (4 atoms, 5 bands): 11 s (301 irreducible k-points) and 13 s (163 irreducible k-points) on 4 vCPUs (AMD EPYC).", "Together these used 3.5 vCPU-minutes."]}}